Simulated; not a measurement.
{"formula": "CdSnAsP", "space_group": "I2_12_12_1", "property": "Bader charges", "method": {"name": "r²SCAN+rVV10, with Bader's analysis of the density", "program": "our DFT code", "known_error": "In our tests on over 100 crystals, our DFT code's and VASP's mean charges of an element differed by 0.01 e in the median, and by about 0.3 e at most, in perchlorates, where our DFT code's match a calculation with all the electrons."}, "notes": ["A Bader charge is not an oxidation state: in a salt it's usually smaller, and in an alloy it also counts how the atoms share the space.", "Our own script averages the atoms' charges, and gives any maximum of the density on a bond between two like atoms of a non-metal or metalloid to those atoms.", "The values leave out spin–orbit coupling."], "caution": "The crystal's structure or ground state is in some doubt; see the notes after the results.", "values": {"mean_charges_e": {"Cd": 0.6, "Sn": 0.95, "As": -0.7, "P": -0.84}, "mean_basin_volumes_Å3": {"Cd": 22.5, "Sn": 23.7, "As": 31.0, "P": 28.9}}, "structure": {"cell": {"a": 5.97, "b": 6.038, "c": 11.778}, "sites": [["Cd", "4c", 0, 0.25, 0.1158], ["Sn", "4c", 0, 0.25, 0.6238], ["As", "4a", 0.2478, 0, 0.25], ["P", "4b", 0.25, 0.5122, 0]], "relaxed_in": "r²SCAN+rVV10", "starting_structure": "a calculated one, made by putting other elements into a structure from the Materials Project or the Crystallography Open Database and relaxing it with the learned potential PET-OMat"}, "ground_state": {"method": "r²SCAN+rVV10", "program": "our DFT code", "energy_above_hull_meV_per_atom": 4, "magnetic_order": "none"}, "notes_on_the_results": {"notes": ["The remaining notes are on the crystal's structure and ground state.", "In r²SCAN+rVV10, a gap as narrow as this crystal's is often half the real one, or less."]}, "run_times": {"this_property": ["Our DFT code, r²SCAN+rVV10 single point with Bader charges (8 atoms, 200 k-points): 17 s on 4 vCPUs (AMD EPYC)."]}}